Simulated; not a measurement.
{"title": "Selective deposition: a molecule's loss from a full layer of Hthd [2,2,6,6-tetramethyl-3,5-heptanedione (enol)] on bare W(110), by H₂ [hydrogen]", "notation": "A star marks what is bound to the surface. Where an atom or a bond is called the face's, it may be the layer's.", "scope": "Only a few sorts of loss were searched, and “the by-product” is whatever leaves the layer. The co-reactant has to react within the layer. Any that splits elsewhere on the metal and diffuses in is left out. No other isomer of what leaves was searched.", "series": [{"series": "Selective deposition: a molecule's loss from a layer of Hthd [2,2,6,6-tetramethyl-3,5-heptanedione (enol)] on each surface, by H₂ [hydrogen]", "what_changes": "the surface"}, {"series": "Selective deposition: a molecule's loss from a layer of each inhibitor on bare W(110), by H₂ [hydrogen]", "what_changes": "the inhibitor"}, {"series": "Selective deposition: a molecule's loss from a layer of Hthd [2,2,6,6-tetramethyl-3,5-heptanedione (enol)] on bare W(110), by each co-reactant", "what_changes": "the co-reactant"}], "method": {"slab": "The slab was cut from the bulk crystal, with 4 atomic layers. The lowest 2 are held at the bulk's places. Its pattern was then repeated in a wider cell. It carries a layer of C₁₁H₁₉O₂ from Hthd, held by C–W and O–W bonds (Hthd → C₁₁H₁₉O₂* + ½ H₂), with 2 in the cell, or 1.3 per nm². Learned potentials proposed that packing, and it's full by our own criterion. For each sort of loss up to three molecules were tried, from the half that the potential finds better held (or the nearest pairs, for a disulfide), and the easiest is given. A weaker one may go sooner, and the last ones later. For this record DFT relaxed all but the 42 held atoms of the slab's 148 (W₈₄C₂₂H₃₈O₄), in a periodic cell of 12.94 by 12.94 Å at 118° (1.48 nm²) that is 27.5 Å high.", "dft": "Plane-wave PAW DFT, with a cutoff of 540 eV (around which the plane waves fade out), a 2×2 mesh of k-points shifted from Γ by 0.5 and 0.5 of a step, Gaussian smearing of 0.2 eV and a dipole correction. Each gas is one molecule in a box, at the same cutoff. Structures were converged on r²SCAN+rVV10's own forces, to 0.03 eV/Å unless a doubt says otherwise, by our optimiser, in which a learned potential only chooses the next point. Each energy is then a single point with a search for lower electronic states, magnetic ones included. The values in optB88-vdW, rev-vdW-DF2 and RPBE are such single points on r²SCAN+rVV10's structures, and not those methods' own minima or saddles. RPBE has no dispersion term, so can put a state that dispersion binds, as it does a large adsorbed molecule, far too high.", "search_for_poses": "The bound state is the lowest unreacted one that the searches for reactions met, so only places near the reacting sites were tried.", "search_for_reactions": "The sorts of reaction were chosen by rule, from the molecule's groups and the face's sites. Each was searched with the potential PET-MAD (PET-MAD-S 1.6, learned from r²SCAN without spin), with D3(BJ) added, from many docked starts at a few sites of each kind, by climbing from half-made bonds and by driving them. DFT followed the likeliest paths of the likeliest sorts, going by their tops and by how firmly their products are held. A product is its own path's, and a lower one may lie at another site. A saddle has a negative curvature in DFT, and was followed down on both sides. No barrier was searched for between the gas, the bound state and a path's own start. A lower path, or another reaction altogether, may exist.", "warnings": "The optimiser's points go through the program's interface for dynamics, which can warn of a trajectory's energy whenever the search jumps to an unrelated structure. A real change of electronic state at a given structure shows against its single point, and is then listed as a doubt.", "states": "All of these are r²SCAN+rVV10's, unless a key names another method. An atom's number is its place in the cell, and a bonded neighbour is any atom within about 1.3 times the sum of the covalent radii, which at a saddle can be a mere contact. Energies count from the surface before the step, with any arriving gas far away. An imaginary wavenumber is from DFT's curvature along a direction that the optimiser's model gave, so its size is a lower limit. Where a molecule has no bound empty level, its LUMO is a state of its box. A d band's centre is taken from 10 eV below the Fermi level to 5 eV above. The dipole is the whole cell's, and is positive where its positive end is on top. Lists of vibrations hold the other atoms still, and so can give a smaller imaginary one. Positions are those of the molecule and the atoms that hold it, with the vacuum along +z."}, "known_errors": ["This method's transition states missed our check against measurements: r²SCAN+rVV10 put 18 of 19, mostly of small molecules on silicon and metals, lower against the gas than experiments do, and was off by 0.38 eV on average (76% of their mean size, or 3.7 decades in a rate at 250 °C), and rev-vdW-DF2 by 0.30 eV (59%). A second check judged r²SCAN+rVV10's mean errors by pass marks that we fixed beforehand. Its measurements are mostly of small molecules, and its desorptions mostly of weakly bound ones, near 200 K. The 55 free-energy barriers to desorption from metals were 22% off, mostly too high, which passes, but is no better than guessing one value for all (rev-vdW-DF2 was 30% off, mostly too low, and misses). Without Au and Ag r²SCAN+rVV10's error is 32%, which would miss. The 31 on bare oxides and graphite were 18% off, which passes (rev-vdW-DF2 was 29% off, and misses). The 20 prefactors of desorption were 1.5 decades off, mostly too high, which only just passes, but is no better than guessing one value for all. The 16 free-energy barriers to a first reaction on metals were 26% off, mostly too low, which misses (rev-vdW-DF2 was 26% off, mostly too low, and misses). The 14 free-energy barriers to a layer's decomposition on metals were 51% off, mostly too high, which misses, and is no better than guessing one value for all (rev-vdW-DF2 was 50% off, and misses). The worst was four times too high, in a perfect layer that left its fragments no free site, and 3 more layers gave no value. The 10 chances that a precursor reacts at a collision were 4.2 decades off, too high in 8, which misses, and is no better than guessing one value for all (rev-vdW-DF2 was 4.0 decades off, too high in 8, and misses). About half of those references are our estimates from the dose that saturates a face, whereas the calculation is for its best site. The 12 chances that H₂ or CH₄ reacts at a collision with a metal were 1.6 decades off, too high in 12, which passes (rev-vdW-DF2 was 1.0 decades off, too high in 10, and passes). The 43 full layers' densities were 27% off, which misses. On metals the outcome was right for 42 of 43 molecules that react on heating, and 18 of 27 that leave whole, which misses. Another 5 of its slowest cases hadn't ended. No rate was checked for a precursor of Mo, Ru or Hf, on a native oxide, or for any precursor on a layer.", "Outside the rates, energies are electronic ones, extrapolated to no smearing, with no zero-point, thermal or entropy terms and no spin–orbit coupling. They hold for this slab and coverage, and the slab's size wasn't varied for this case.", "The layer is one small, perfect patch, and its neighbours' rearranging adds noise to every energy. A molecule beside a gap, a step or an earlier loss may go much sooner. One that has made further bonds to the face or to its neighbours, which this layer leaves out, may go much later.", "These are calculated steps on ideal slabs, and no forecast of whether or where a film grows, even where the methods agree. A rule that we built on such steps called 22 of 50 published cases of selective deposition rightly (44%), where always saying “no selectivity” gets 25."], "binding": {"value": {"quantity": "adsorption energy, which is negative where it binds. With its sign turned it's the barrier to desorption, if none lies in the way of adsorption", "eV": {"r²SCAN+rVV10": -0.09, "optB88-vdW": -0.13, "rev-vdW-DF2": -0.1, "RPBE": 0.03}, "agreement": "The slab's 3 methods with dispersion agree on the sign, and span 0.04 eV, about a value near zero."}, "held_by": "no bond or hydrogen bond, going by distances", "shortest_distances_Å": {"its H to the face's W": 3.56}, "states": {"the surface alone": {"bonded_neighbours_Å": {"W77": "10 W at 2.67 to 3.20", "W82": "10 W at 2.65 to 3.17"}, "bader_charges_e": {"W77": -0.06, "W82": -0.07}, "work_function_eV": 3.4, "d_band_centres_from_the_fermi_level_eV": {"W77": -0.25, "W82": -0.2}, "dipole_e_Å": 1.35}, "the free molecule": {"bonded_neighbours_Å": {"H149": "H150 0.74"}, "bader_charges_e": {"H149": 0.0}, "homo_lumo_gap_eV": {"r²SCAN+rVV10": 10.91}}, "the bound molecule": {"bonded_neighbours_Å": {"W77": "10 W at 2.67 to 3.20", "W82": "10 W at 2.65 to 3.17", "H149": "H150 0.75"}, "bader_charges_e": {"W77": -0.06, "W82": -0.07, "H149": 0.01, "sum over the atoms from the gas": -0.02}, "work_function_eV": 3.4, "dipole_e_Å": 1.35}}, "vibrations": {"method": "r²SCAN+rVV10, harmonic, with imaginary wavenumbers written as negative", "moving_atoms": "H2", "zero_point_energy_less_the_reactants_eV": 0.04, "wavenumbers_per_cm": [4330, 263, 220, 140, 118, 52]}, "positions_Å": "W77 -2.89 4.35 12.61; W82 -0.39 5.44 12.62; H149 -1.43 5.13 16.01; H150 -1.35 4.99 16.74"}, "reactions": [{"sort": "the group's replacement by the co-reactant", "equation": "C₁₁H₁₉O₂* + H₂ → Hthd + H*", "reacting_bonds": {"where_the_path's_search_began": "at a W atom bonded to one O and ten W, for the first molecule that was tried", "bonds_to_form": ["H150–O122"], "bonds_to_break": ["H149–H150"], "pairs_that_the_search_drew_together": ["H149–W81"], "bonds_free_to_break_or_stay": ["C121–W84", "O122–W80", "O122–W81", "O122–W84", "C123–W83", "C123–W84", "C124–W83", "O125–W79", "O125–W80", "O125–W83"]}, "outcome": "Three saddles were found on the path.", "values": [{"quantity": "barrier, from the bound molecule to the highest saddle", "eV": {"r²SCAN+rVV10": 0.6, "optB88-vdW": 0.81, "rev-vdW-DF2": 0.66, "RPBE": 0.79}, "agreement": "The slab's 3 methods with dispersion span 0.21 eV, or 35% of r²SCAN+rVV10's value."}, {"quantity": "energy of the highest saddle, from the reactants apart", "eV": {"r²SCAN+rVV10": 0.5, "optB88-vdW": 0.68, "rev-vdW-DF2": 0.56, "RPBE": 0.82}, "agreement": "The slab's 3 methods with dispersion agree on the sign, and span 0.18 eV, or 36% of r²SCAN+rVV10's value. RPBE, without dispersion, has the same sign as r²SCAN+rVV10."}, {"quantity": "largest rise to a saddle on the path itself, between the two states that give it in r²SCAN+rVV10", "definition": "The energy of saddle 3 less that of intermediate 2. It's the path's largest rise from a minimum to a later saddle.", "eV": {"r²SCAN+rVV10": 1.98, "optB88-vdW": 1.86, "rev-vdW-DF2": 1.82, "RPBE": 1.8}, "agreement": "The slab's 3 methods with dispersion span 0.16 eV, or 8% of r²SCAN+rVV10's value."}, {"quantity": "reaction energy with all the products on the surface, from the reactants apart", "eV": {"r²SCAN+rVV10": 0.06, "optB88-vdW": 0.22, "rev-vdW-DF2": 0.16, "RPBE": 0.36}, "agreement": "The slab's 3 methods with dispersion agree on the sign, and span 0.16 eV, about a value near zero. RPBE, without dispersion, has the same sign as r²SCAN+rVV10."}, {"quantity": "reaction energy with the by-product in the gas, from the reactants apart", "eV": {"r²SCAN+rVV10": 2.91, "optB88-vdW": 2.74, "rev-vdW-DF2": 2.55, "RPBE": -0.36}, "agreement": "The slab's 3 methods with dispersion agree on the sign, and span 0.36 eV, or 12% of r²SCAN+rVV10's value. RPBE, without dispersion, has the opposite sign to r²SCAN+rVV10."}, {"quantity": "desorption energy of the by-product, which includes the surface's relaxation afterwards, with no barrier searched for", "eV": {"r²SCAN+rVV10": 2.84, "optB88-vdW": 2.51, "rev-vdW-DF2": 2.39, "RPBE": -0.72}, "agreement": "The slab's 3 methods with dispersion agree on the sign, and span 0.45 eV, or 16% of r²SCAN+rVV10's value. RPBE, without dispersion, has the opposite sign to r²SCAN+rVV10."}], "states": [{"state": "the path's start", "is": "a minimum", "energy_eV": -0.09, "lengths_Å": {"H150–O122": 4.84, "H149–H150": 0.75, "H149–W81": 4.31, "C121–W84": 2.17, "O122–W80": 2.1, "O122–W81": 2.22, "O122–W84": 2.63, "C123–W83": 2.49, "C123–W84": 2.38, "C124–W83": 2.19, "O125–W79": 2.08, "O125–W80": 2.15, "O125–W83": 2.67}, "bonded_neighbours_Å": {"W79": "O125 2.08, 10 W at 2.65 to 3.18", "W80": "O122 2.10, O125 2.15, 10 W at 2.61 to 3.24", "W81": "O122 2.22, 10 W at 2.67 to 3.24", "W83": "C124 2.19, C123 2.49, 10 W at 2.70 to 3.24", "W84": "C121 2.17, C123 2.38, 10 W at 2.63 to 3.24", "C121": "O122 1.44, C123 1.48, C118 1.53, W84 2.17", "O122": "C121 1.44, W80 2.10, W81 2.22", "C123": "H139 1.08, C121 1.48, C124 1.48, W84 2.38, W83 2.49", "C124": "O125 1.44, C123 1.48, C126 1.54, W83 2.19", "O125": "C124 1.44, W79 2.08, W80 2.15", "H149": "H150 0.75", "H150": "H149 0.75"}, "bader_charges_e": {"W79": 0.32, "W80": 0.57, "W81": 0.2, "W83": 0.3, "W84": 0.32, "C121": 0.21, "O122": -1.14, "C123": -0.3, "C124": 0.2, "O125": -1.15, "H149": 0.01, "H150": -0.03, "sum over the atoms from the gas": -0.02}, "work_function_eV": 3.4, "dipole_e_Å": 1.35}, {"state": "saddle 1", "is": "a saddle", "energy_eV": 0.25, "lengths_Å": {"H150–O122": 2.37, "H149–H150": 0.77, "H149–W81": 2.29, "C121–W84": 2.13, "O122–W80": 2.1, "O122–W81": 2.28, "O122–W84": 2.44, "C123–W83": 2.45, "C123–W84": 2.4, "C124–W83": 2.18, "O125–W79": 2.09, "O125–W80": 2.14, "O125–W83": 2.63}, "angles_deg": {"H149–H150–O122": 118, "W80–O122–H150": 116, "W81–O122–H150": 63, "W84–O122–H150": 142}, "imaginary_wavenumber_per_cm": 388, "bonded_neighbours_Å": {"W79": "O125 2.09, 10 W at 2.65 to 3.17", "W80": "O122 2.10, O125 2.14, 10 W at 2.62 to 3.23", "W81": "O122 2.28, 10 W at 2.65 to 3.32", "W83": "C124 2.18, C123 2.45, 10 W at 2.71 to 3.23", "W84": "C121 2.13, C123 2.40, O122 2.44, 10 W at 2.63 to 3.32", "C121": "O122 1.44, C123 1.47, C118 1.52, W84 2.13", "O122": "C121 1.44, W80 2.10, W81 2.28, W84 2.44", "C123": "H139 1.08, C121 1.47, C124 1.47, W84 2.40, W83 2.45", "C124": "O125 1.44, C123 1.47, C126 1.54, W83 2.18", "O125": "C124 1.44, W79 2.09, W80 2.14", "H149": "H150 0.77", "H150": "H149 0.77"}, "bader_charges_e": {"W79": 0.31, "W80": 0.57, "W81": 0.22, "W83": 0.31, "W84": 0.35, "C121": 0.2, "O122": -1.16, "C123": -0.29, "C124": 0.2, "O125": -1.15, "H149": -0.03, "H150": -0.03}, "work_function_eV": 3.33, "dipole_e_Å": 1.41}, {"state": "intermediate 1", "is": "a minimum", "energy_eV": -1.31, "lengths_Å": {"H150–O122": 3.11, "H149–H150": 2.2, "H149–W81": 1.88, "C121–W84": 2.17, "O122–W80": 2.11, "O122–W81": 2.25, "O122–W84": 2.67, "C123–W83": 2.47, "C123–W84": 2.39, "C124–W83": 2.2, "O125–W79": 2.07, "O125–W80": 2.15, "O125–W83": 2.71}, "bonded_neighbours_Å": {"W79": "O125 2.07, 10 W at 2.64 to 3.19", "W80": "O122 2.11, O125 2.15, 10 W at 2.62 to 3.27", "W81": "H149 1.88, H150 2.14, O122 2.25, 10 W at 2.71 to 3.27", "W83": "C124 2.20, C123 2.47, 10 W at 2.70 to 3.27", "W84": "C121 2.17, C123 2.39, 10 W at 2.63 to 3.27", "C121": "O122 1.44, C123 1.48, C118 1.54, W84 2.17", "O122": "C121 1.44, W80 2.11, W81 2.25", "C123": "H139 1.08, C124 1.48, C121 1.48, W84 2.39, W83 2.47", "C124": "O125 1.44, C123 1.48, C126 1.54, W83 2.20", "O125": "C124 1.44, W79 2.07, W80 2.15", "H149": "W82 1.86, W81 1.88", "H150": "W76 1.86, W77 2.02, W81 2.14"}, "bader_charges_e": {"W79": 0.32, "W80": 0.56, "W81": 0.49, "W83": 0.29, "W84": 0.32, "C121": 0.22, "O122": -1.13, "C123": -0.31, "C124": 0.2, "O125": -1.15, "H149": -0.46, "H150": -0.46}, "work_function_eV": 3.42, "dipole_e_Å": 1.33, "other_bonds_since_the_reactants": "W76–H150, W77–H150, W81–H150 and W82–H149 formed"}, {"state": "saddle 2", "is": "a saddle", "energy_eV": -1.28, "lengths_Å": {"H150–O122": 3.77, "H149–H150": 2.2, "H149–W81": 2.07, "C121–W84": 2.18, "O122–W80": 2.1, "O122–W81": 2.24, "O122–W84": 2.67, "C123–W83": 2.49, "C123–W84": 2.38, "C124–W83": 2.17, "O125–W79": 2.07, "O125–W80": 2.14, "O125–W83": 2.61}, "angles_deg": {"H149–H150–O122": 60, "W80–O122–H150": 89, "W81–O122–H150": 53, "W84–O122–H150": 134}, "imaginary_wavenumber_per_cm": 114, "bonded_neighbours_Å": {"W79": "O125 2.07, 10 W at 2.64 to 3.19", "W80": "O122 2.10, O125 2.14, 10 W at 2.61 to 3.26", "W81": "H149 2.07, O122 2.24, 10 W at 2.64 to 3.21", "W83": "C124 2.17, C123 2.49, 10 W at 2.70 to 3.26", "W84": "C121 2.18, C123 2.38, 10 W at 2.62 to 3.21", "C121": "O122 1.44, C123 1.47, C118 1.53, W84 2.18", "O122": "C121 1.44, W80 2.10, W81 2.24", "C123": "H139 1.08, C121 1.47, C124 1.48, W84 2.38, W83 2.49", "C124": "O125 1.44, C123 1.48, C126 1.54, W83 2.17", "O125": "C124 1.44, W79 2.07, W80 2.14", "H149": "W82 1.84, W81 2.07", "H150": "W77 1.85, W76 1.87"}, "bader_charges_e": {"W79": 0.31, "W80": 0.58, "W81": 0.36, "W83": 0.31, "W84": 0.32, "C121": 0.23, "O122": -1.14, "C123": -0.3, "C124": 0.19, "O125": -1.15, "H149": -0.48, "H150": -0.45}, "work_function_eV": 3.42, "dipole_e_Å": 1.33, "other_bonds_since_the_reactants": "W76–H150, W77–H150 and W82–H149 formed"}, {"state": "intermediate 2", "is": "a minimum", "energy_eV": -1.47, "lengths_Å": {"H150–O122": 3.02, "H149–H150": 2.68, "H149–W81": 3.68, "C121–W84": 2.17, "O122–W80": 2.1, "O122–W81": 2.23, "O122–W84": 2.63, "C123–W83": 2.49, "C123–W84": 2.38, "C124–W83": 2.17, "O125–W79": 2.08, "O125–W80": 2.13, "O125–W83": 2.57}, "bonded_neighbours_Å": {"W79": "O125 2.08, 10 W at 2.64 to 3.17", "W80": "O122 2.10, O125 2.13, 10 W at 2.60 to 3.23", "W81": "H150 2.09, O122 2.23, 10 W at 2.66 to 3.22", "W83": "C124 2.17, C123 2.49, 10 W at 2.70 to 3.23", "W84": "C121 2.17, C123 2.38, 10 W at 2.61 to 3.22", "C121": "O122 1.44, C123 1.48, C118 1.53, W84 2.17", "O122": "C121 1.44, W80 2.10, W81 2.23", "C123": "H139 1.08, C121 1.48, C124 1.48, W84 2.38, W83 2.49", "C124": "O125 1.44, C123 1.48, C126 1.54, W83 2.17", "O125": "C124 1.44, W79 2.08, W80 2.13", "H149": "W77 1.89, W82 2.04, W78 2.06", "H150": "W76 1.90, W77 2.01, W81 2.09"}, "bader_charges_e": {"W79": 0.31, "W80": 0.58, "W81": 0.32, "W83": 0.32, "W84": 0.33, "C121": 0.22, "O122": -1.14, "C123": -0.3, "C124": 0.19, "O125": -1.15, "H149": -0.5, "H150": -0.47}, "work_function_eV": 3.4, "dipole_e_Å": 1.35, "other_bonds_since_the_reactants": "W76–H150, W77–H149, W77–H150, W78–H149, W81–H150 and W82–H149 formed"}, {"state": "saddle 3", "is": "a saddle", "energy_eV": 0.5, "lengths_Å": {"H150–O122": 1.32, "H149–H150": 2.79, "H149–W81": 2.07, "C121–W84": 2.26, "O122–W80": 2.24, "O122–W81": 3.12, "O122–W84": 3.02, "C123–W83": 2.45, "C123–W84": 2.41, "C124–W83": 2.13, "O125–W79": 2.05, "O125–W80": 2.16, "O125–W83": 2.38}, "angles_deg": {"H149–H150–O122": 147, "W80–O122–H150": 66, "W81–O122–H150": 22, "W84–O122–H150": 86}, "imaginary_wavenumber_per_cm": 1208, "bonded_neighbours_Å": {"W79": "O125 2.05, 10 W at 2.62 to 3.14", "W80": "H150 2.10, O125 2.16, O122 2.24, 10 W at 2.65 to 3.22", "W81": "H150 1.95, H149 2.07, 10 W at 2.61 to 3.29", "W83": "C124 2.13, C123 2.45, O125 2.38, 10 W at 2.72 to 3.19", "W84": "C121 2.26, C123 2.41, 10 W at 2.66 to 3.29", "C121": "O122 1.40, C123 1.49, C118 1.55, W84 2.26", "O122": "C121 1.40, W80 2.24", "C123": "H139 1.08, C124 1.48, C121 1.49, W84 2.41, W83 2.45", "C124": "O125 1.45, C123 1.48, C126 1.53, W83 2.13", "O125": "C124 1.45, W79 2.05, W80 2.16, W83 2.38", "H149": "W82 1.90, W77 2.04, W81 2.07", "H150": "W81 1.95, W80 2.10"}, "bader_charges_e": {"W79": 0.3, "W80": 0.58, "W81": 0.15, "W83": 0.37, "W84": 0.3, "C121": 0.3, "O122": -1.07, "C123": -0.3, "C124": 0.17, "O125": -1.14, "H149": -0.5, "H150": 0.04}, "work_function_eV": 3.49, "dipole_e_Å": 1.28, "other_bonds_since_the_reactants": "W77–H149 and W82–H149 formed"}, {"state": "the path's end", "is": "a minimum", "energy_eV": 0.06, "lengths_Å": {"H150–O122": 0.98, "H149–H150": 3.03, "H149–W81": 2.08, "C121–W84": 2.22, "O122–W80": 2.34, "O122–W81": 3.14, "O122–W84": 3.01, "C123–W83": 2.46, "C123–W84": 2.44, "C124–W83": 2.14, "O125–W79": 2.06, "O125–W80": 2.17, "O125–W83": 2.42}, "bonded_neighbours_Å": {"W79": "O125 2.06, 10 W at 2.63 to 3.15", "W80": "O125 2.17, O122 2.34, 10 W at 2.65 to 3.20", "W81": "H149 2.08, 10 W at 2.60 to 3.26", "W83": "C124 2.14, C123 2.46, O125 2.42, 10 W at 2.71 to 3.20", "W84": "C121 2.22, C123 2.44, 10 W at 2.66 to 3.26", "C121": "C123 1.47, C118 1.55, O122 1.47, W84 2.22", "O122": "H150 0.98, C121 1.47, W80 2.34", "C123": "H139 1.08, C121 1.47, C124 1.47, W84 2.44, W83 2.46", "C124": "O125 1.45, C123 1.47, C126 1.53, W83 2.14", "O125": "C124 1.45, W79 2.06, W80 2.17, W83 2.42", "H149": "W82 1.90, W77 2.05, W81 2.08", "H150": "O122 0.98"}, "bader_charges_e": {"W79": 0.31, "W80": 0.46, "W81": 0.05, "W83": 0.35, "W84": 0.32, "C121": 0.15, "O122": -1.1, "C123": -0.28, "C124": 0.17, "O125": -1.15, "H149": -0.51, "H150": 0.55}, "work_function_eV": 3.35, "dipole_e_Å": 1.4, "other_bonds_since_the_reactants": "W77–H149 and W82–H149 formed"}, {"state": "the surface after the step", "is": "a minimum", "lengths_Å": {"H149–W81": 2.07}, "bonded_neighbours_Å": {"W79": "10 W at 2.65 to 3.13", "W80": "10 W at 2.63 to 3.16", "W81": "H149 2.07, 10 W at 2.67 to 3.18", "W83": "10 W at 2.69 to 3.14", "W84": "10 W at 2.68 to 3.15", "H149": "W82 1.90, W77 2.05, W81 2.07"}, "bader_charges_e": {"W79": -0.03, "W80": -0.03, "W81": 0.07, "W83": -0.07, "W84": -0.07, "H149": -0.5}, "work_function_eV": 3.94, "dipole_e_Å": 0.9, "other_bonds_since_the_reactants": "W77–H149 and W82–H149 formed"}, {"state": "the leaving gas", "is": "a molecule of C₁₁H₂₀O₂", "lengths_Å": {"H150–O122": 1.03}, "bonded_neighbours_Å": {"C121": "O122 1.32, C123 1.37, C118 1.51", "O122": "H150 1.03, C121 1.32", "C123": "H139 1.08, C121 1.37, C124 1.43", "C124": "O125 1.25, C123 1.43, C126 1.53", "O125": "C124 1.25", "H150": "O122 1.03"}, "bader_charges_e": {"C121": 0.64, "O122": -1.2, "C123": -0.06, "C124": 0.89, "O125": -1.2, "H150": 0.65}, "homo_lumo_gap_eV": {"r²SCAN+rVV10": 4.04}}], "vibrations_at_its_top": {"method": "r²SCAN+rVV10, harmonic, with imaginary wavenumbers written as negative", "moving_atoms": "C11H21O2", "zero_point_energy_less_the_reactants_eV": 0.01, "wavenumbers_per_cm": [3166, 3123, 3113, 3099, 3098, 3091, 3090, 3088, 3086, 3064, 3053, 3038, 3021, 3018, 3017, 3014, 2959, 2858, 2755, 1505, 1498, 1493, 1485, 1484, 1482, 1476, 1467, 1463, 1456, 1442, 1433, 1401, 1389, 1375, 1365, 1346, 1339, 1327, 1306, 1247, 1243, 1236, 1232, 1213, 1193, 1148, 1095, 1054, 1034, 1033, 1024, 1004, 982, 953, 949, 944, 943, 934, 918, 914, 905, 886, 852, 826, 818, 796, 709, 689, 651, 589, 575, 552, 520, 477, 446, 422, 410, 402, 396, 394, 384, 355, 333, 325, 315, 295, 287, 272, 262, 241, 222, 207, 202, 172, 157, 120, 95, 82, 79, 68, 60, -1214]}, "positions_Å": {"saddle 3": "W77 4.05 15.82 12.62; W79 7.11 8.63 12.58; W80 6.97 11.44 12.80; W81 6.69 14.22 12.56; W82 6.55 16.97 12.63; W83 9.71 9.81 12.75; W84 9.54 12.59 12.75; C117 8.69 14.86 15.68; C118 9.17 13.46 16.02; C119 8.47 13.02 17.32; C120 10.68 13.51 16.28; C121 8.79 12.48 14.88; O122 7.41 12.22 14.85; C123 9.58 11.23 14.74; C124 9.02 9.87 14.77; O125 7.74 9.88 14.09; C126 9.03 9.00 16.03; C127 10.30 9.33 16.83; C128 9.05 7.51 15.71; C129 7.77 9.31 16.86; H130 9.35 15.33 14.91; H131 8.79 15.52 16.55; H132 7.65 14.89 15.36; H133 8.82 12.04 17.63; H134 7.39 12.97 17.19; H135 8.70 13.73 18.12; H136 11.23 13.70 15.35; H137 11.05 12.59 16.73; H138 10.90 14.33 16.96; H139 10.55 11.29 15.21; H140 11.18 9.23 16.20; H141 10.27 10.34 17.24; H142 10.39 8.63 17.66; H143 9.10 6.92 16.62; H144 8.15 7.21 15.17; H145 9.94 7.25 15.11; H146 6.88 8.96 16.33; H147 7.65 10.38 17.02; H148 7.83 8.80 17.82; H149 5.75 15.65 13.74; H150 6.67 13.04 14.12", "the surface after the step": "W77 4.05 15.83 12.64; W79 7.17 8.73 12.61; W80 7.00 11.45 12.61; W81 6.76 14.17 12.64; W82 6.56 16.93 12.64; W83 9.66 9.82 12.64; W84 9.48 12.58 12.64; H149 5.76 15.60 13.74"}}], "rates": {"about": "Rates are by transition-state theory, from each named method's energies on r²SCAN+rVV10's structures, with a value for each temperature. The spread is the range of the methods' logarithms. rev-vdW-DF2 and optB88-vdW are close kin, so their agreement shows little. Gases are ideal, with their translation, rigid rotation, symmetry number and spin. Calculated vibrations are r²SCAN+rVV10's harmonic ones, of the whole molecule and of the surface's light atoms that it engages. A small imaginary one counts as real, and any under 50 cm⁻¹ is raised to that. Every site is taken to cover 0.2 nm², to match the calculated one, to ignore its neighbours and to trap each molecule that strikes it while it's empty. Desorption follows from that by detailed balance. “At once” marks a constant over kT/h, about 10¹³ s⁻¹, where this theory fails and no spread is given. A reaction's rate is how fast an unreacted site is converted for good, if that were its only reaction. A layer's group that leaves as a molecule counts as lost only once it's in the gas. The rate includes the wait for a molecule, so it can't exceed the collisions, and methods that all reach that limit may still differ on the barrier. Tunnelling, other conformers and a weakly bound molecule's free gliding are left out, so the spread isn't the whole error. These are single steps on an ideal face, and not rates of growth.", "celsius": [150, 250, 350, 450], "gas_pressure_Pa": 10, "log10_collisions_with_a_site_per_second": [5.3, 5.2, 5.2, 5.1], "the_whole_molecule": {"vibrations": "calculated", "entropy_of_adsorption_J_per_mol_K_at_250_C_and_1_bar": -64, "desorption": {"log10_prefactor_per_second_at_250_C": 12.4, "arrhenius_activation_energy_eV_at_250_C": {"r²SCAN+rVV10": 0.0, "rev-vdW-DF2": 0.01, "optB88-vdW": 0.04}, "log10_rate_constant_per_second": {"r²SCAN+rVV10": [12.3, 12.3, 12.3, 12.3], "rev-vdW-DF2": [12.2, 12.3, 12.3, 12.2], "optB88-vdW": [11.8, 12.0, 12.0, 12.0], "spread": [0.5, 0.3, 0.3, 0.3]}}, "log10_share_of_sites_taken_if_it_did_not_react": {"r²SCAN+rVV10": [-7.0, -7.1, -7.2, -7.2], "rev-vdW-DF2": [-7.0, -7.1, -7.1, -7.1], "optB88-vdW": [-6.6, -6.7, -6.8, -6.9], "spread": [0.4, 0.4, 0.4, 0.3]}}, "reactions": [{"equation": "C₁₁H₁₉O₂* + H₂ → Hthd + H*", "note": "Its path passes through a minimum at -1.47 eV in r²SCAN+rVV10, and its rate includes the wait there, with another state's vibrations standing in for that minimum's.", "vibrations": "calculated", "over_its_transition_state_from_the_bound_molecule": {"log10_prefactor_per_second_at_250_C": 9.8, "arrhenius_activation_energy_eV_at_250_C": {"r²SCAN+rVV10": 0.48, "rev-vdW-DF2": 0.54, "optB88-vdW": 0.69}, "log10_rate_constant_per_second": {"r²SCAN+rVV10": [4.1, 5.2, 5.9, 6.4], "rev-vdW-DF2": [3.3, 4.5, 5.4, 6.0], "optB88-vdW": [1.5, 3.1, 4.2, 4.9], "spread": [2.6, 2.1, 1.7, 1.5]}}, "log10_reverse_rate_constant_per_second": {"r²SCAN+rVV10": [9.9, 10.5, 10.9, 11.3], "rev-vdW-DF2": [10.4, 10.9, 11.3, 11.5], "optB88-vdW": [9.8, 10.4, 10.9, 11.2], "spread": [0.6, 0.5, 0.4, 0.3]}, "desorption_of_its_by_product": {"log10_prefactor_per_second_at_250_C": 20.4, "arrhenius_activation_energy_eV_at_250_C": {"r²SCAN+rVV10": 2.86, "rev-vdW-DF2": 2.41, "optB88-vdW": 2.53}, "log10_rate_constant_per_second": {"r²SCAN+rVV10": [-13.8, -7.2, -2.8, 0.3], "rev-vdW-DF2": [-8.4, -2.9, 0.8, 3.5], "optB88-vdW": [-9.8, -4.0, -0.1, 2.6], "spread": [5.4, 4.3, 3.6, 3.2]}}, "log10_chance_that_a_colliding_molecule_reacts_before_it_leaves": {"r²SCAN+rVV10": [-31.9, -24.9, -20.2, -16.8], "rev-vdW-DF2": [-27.7, -21.5, -17.3, -14.3], "optB88-vdW": [-29.9, -23.3, -18.8, -15.6], "spread": [4.2, 3.4, 2.9, 2.5]}, "log10_rate_per_site_per_second": {"r²SCAN+rVV10": [-33.6, -23.3, -16.3, -11.8], "rev-vdW-DF2": [-26.8, -17.8, -12.3, -9.2], "optB88-vdW": [-28.1, -18.9, -13.7, -10.5], "spread": [6.8, 5.5, 4.0, 2.6]}}]}, "run_times": ["r²SCAN+rVV10 relaxation, with the learned potential PET-MAD choosing the steps, 9 runs (117 to 150 atoms): 149 to 934 s each on 16 vCPUs (AMD EPYC, Intel Xeon).", "r²SCAN+rVV10 single point, with a search for lower electronic states, 22 runs (117 to 150 atoms): 919 to 3,879 s each on 16 vCPUs (AMD EPYC, Intel Xeon).", "r²SCAN+rVV10 relaxation of a molecule in the DFT code, with the learned potential PET-MAD choosing the steps (2 atoms): 13 s on 8 vCPUs (AMD EPYC).", "r²SCAN+rVV10 single point of a molecule in the DFT code, with a search for lower electronic states (2 atoms): 18 s on 8 vCPUs (AMD EPYC).", "search for the step's paths with the learned potential PET-MAD and D3(BJ) (150 atoms): 4,148 s on 32 vCPUs (AMD EPYC).", "r²SCAN+rVV10 search for saddles and their ends in the DFT code, with the learned potential PET-MAD choosing the steps, 6 runs (150 atoms): 2,623 to 24,016 s each on 16 vCPUs (AMD EPYC, Intel Xeon).", "r²SCAN+rVV10 relaxation of a molecule in the DFT code, with the learned potential PET-MAD choosing the steps, 2 runs (33 atoms): 44 to 74 s each on 16 vCPUs (AMD EPYC, Intel Xeon).", "r²SCAN+rVV10 single point of a molecule in the DFT code, with a search for lower electronic states, 2 runs (33 atoms): 46 to 62 s each on 16 vCPUs (AMD EPYC, Intel Xeon).", "anneals by molecular dynamics, and relaxations with a learned potential, and not DFT, 2 runs (117 atoms): 46 to 69 s each on one shared H100.", "rev-vdW-DF2 single point of a molecule in the DFT code, with a search for lower electronic states (2 atoms): 10 s on 8 vCPUs (AMD EPYC).", "optB88-vdW single point of a molecule in the DFT code, with a search for lower electronic states (2 atoms): 10 s on 8 vCPUs (AMD EPYC).", "RPBE single point of a molecule in the DFT code, with a search for lower electronic states (2 atoms): 6 s on 8 vCPUs (AMD EPYC).", "rev-vdW-DF2 single point of a molecule in the DFT code, with a search for lower electronic states, 2 runs (33 atoms): 48 to 68 s each on 16 vCPUs (Intel Xeon).", "optB88-vdW single point of a molecule in the DFT code, with a search for lower electronic states, 2 runs (33 atoms): 26 to 60 s each on 16 vCPUs (AMD EPYC, Intel Xeon).", "RPBE single point of a molecule in the DFT code, with a search for lower electronic states, 2 runs (33 atoms): 20 to 32 s each on 16 vCPUs (AMD EPYC, Intel Xeon).", "rev-vdW-DF2 single point, with a search for lower electronic states (148 atoms): 666 s on 16 vCPUs (Intel Xeon).", "optB88-vdW single point, with a search for lower electronic states (148 atoms): 2,143 s on 16 vCPUs (Intel Xeon).", "RPBE single point, with a search for lower electronic states (148 atoms): 602 s on 16 vCPUs (AMD EPYC).", "rev-vdW-DF2 single points on 5 structures in the DFT code, with a search for lower electronic states (150 atoms): 7,891 s on 16 vCPUs (Intel Xeon).", "optB88-vdW single points on 5 structures in the DFT code, with a search for lower electronic states (150 atoms): 2,560 s on 16 vCPUs (AMD EPYC).", "RPBE single points on 5 structures in the DFT code, with a search for lower electronic states (150 atoms): 4,002 s on 16 vCPUs (Intel Xeon).", "rev-vdW-DF2 single points on 8 structures in the DFT code, with a search for lower electronic states (150 atoms): 14,683 s on 16 vCPUs (Intel Xeon).", "optB88-vdW single points on 8 structures in the DFT code, with a search for lower electronic states (150 atoms): 6,763 s on 16 vCPUs (Intel Xeon).", "RPBE single points on 8 structures in the DFT code, with a search for lower electronic states (150 atoms): 15,581 s on 16 vCPUs (Intel Xeon).", "r²SCAN+rVV10 force constants by finite differences in the DFT code, 15 runs (33 to 150 atoms): 586 to 12,744 s each on 16 vCPUs (AMD EPYC, Intel Xeon).", "r²SCAN+rVV10 force constants by finite differences in the DFT code (2 atoms): 25 s on 8 vCPUs (AMD EPYC)."]}